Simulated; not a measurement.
{"series": "Responses to fields and strains: AlN with 8 X on cation sites and 8 Hf on cation sites, in a cell of 48 formula units, as a film at -2% strain", "what_changes": "the element X", "about": "These values are gathered from the members' own records, and the series may have further members that aren't given here. A pair of members is compared in the methods that have both. The methods disagree on it if two put it in opposite orders, each by more than any stated margin, and it's otherwise too close to tell if one is within that margin. Signs are counted likewise. A percentage is null where the mean size is within the margin. Agreement between methods doesn't show that they're right.", "quantities": [{"quantity": "the wurtzite phase's static permittivity along c", "methods_and_checks": ["DFT, for one domain at 0 K, from structures that the learned potential PET-MAD proposed. Each functional has its own relaxations. Against measurements, the static permittivity of stress-free cells in r²SCAN+rVV10 had errors of −35 to +15% (9 values) in AlN and its alloys."], "members": [{"member": "Mg", "r²SCAN+rVV10": 10.98, "r²SCAN": 10.96, "PBEsol": 11.69, "LDA": 11.55}, {"member": "Ca", "r²SCAN+rVV10": 11.64, "r²SCAN": 11.79, "PBEsol": 12.31, "LDA": 12.0}, {"member": "Zn", "r²SCAN+rVV10": 11.97, "r²SCAN": 11.99, "PBEsol": 12.8, "LDA": 12.59}], "agreement": {"margin": 0.05, "all methods": {"on_each_member's_sign": {"agree": 3, "disagree": 0}, "on_each_pair's_order": {"agree": 3, "disagree": 0}}, "r²SCAN against r²SCAN+rVV10": {"on_each_member's_sign": {"agree": 3, "disagree": 0}, "on_each_pair's_order": {"agree": 3, "disagree": 0}, "mean_difference": 0.05, "mean_absolute_difference_as_percent_of_the_mean_size": 0.5, "mean_absolute_difference_in_changes_between_members_as_percent_of_their_mean_size": 17.2}, "PBEsol against r²SCAN+rVV10": {"on_each_member's_sign": {"agree": 3, "disagree": 0}, "on_each_pair's_order": {"agree": 3, "disagree": 0}, "mean_difference": 0.737, "mean_absolute_difference_as_percent_of_the_mean_size": 6.4, "mean_absolute_difference_in_changes_between_members_as_percent_of_their_mean_size": 16.2}, "LDA against r²SCAN+rVV10": {"on_each_member's_sign": {"agree": 3, "disagree": 0}, "on_each_pair's_order": {"agree": 3, "disagree": 0}, "mean_difference": 0.517, "mean_absolute_difference_as_percent_of_the_mean_size": 4.5, "mean_absolute_difference_in_changes_between_members_as_percent_of_their_mean_size": 26.3}}}, {"quantity": "the wurtzite phase's e33, in C/m²", "methods_and_checks": ["DFT, for one domain at 0 K, from structures that the learned potential PET-MAD proposed. Each functional has its own relaxations. Against measurements, the constants e of stress-free cells in r²SCAN+rVV10 had errors of −13 to +24% (14 values) in AlN and its alloys."], "members": [{"member": "Mg", "r²SCAN+rVV10": 1.77, "r²SCAN": 1.69, "PBEsol": 1.81, "LDA": 1.94}, {"member": "Ca", "r²SCAN+rVV10": 1.31, "r²SCAN": 1.21, "PBEsol": 1.36, "LDA": 1.47}, {"member": "Zn", "r²SCAN+rVV10": 1.62, "r²SCAN": 1.54, "PBEsol": 1.7, "LDA": 1.81}], "agreement": {"margin": 0.015, "all methods": {"on_each_member's_sign": {"agree": 3, "disagree": 0}, "on_each_pair's_order": {"agree": 3, "disagree": 0}}, "r²SCAN against r²SCAN+rVV10": {"on_each_member's_sign": {"agree": 3, "disagree": 0}, "on_each_pair's_order": {"agree": 3, "disagree": 0}, "mean_difference": -0.0867, "mean_absolute_difference_as_percent_of_the_mean_size": 5.5, "mean_absolute_difference_in_changes_between_members_as_percent_of_their_mean_size": 4.3}, "PBEsol against r²SCAN+rVV10": {"on_each_member's_sign": {"agree": 3, "disagree": 0}, "on_each_pair's_order": {"agree": 3, "disagree": 0}, "mean_difference": 0.0567, "mean_absolute_difference_as_percent_of_the_mean_size": 3.6, "mean_absolute_difference_in_changes_between_members_as_percent_of_their_mean_size": 8.7}, "LDA against r²SCAN+rVV10": {"on_each_member's_sign": {"agree": 3, "disagree": 0}, "on_each_pair's_order": {"agree": 3, "disagree": 0}, "mean_difference": 0.173, "mean_absolute_difference_as_percent_of_the_mean_size": 11.1, "mean_absolute_difference_in_changes_between_members_as_percent_of_their_mean_size": 6.5}}}, {"quantity": "the wurtzite phase's d33 with its plane clamped, in pm/V", "methods_and_checks": ["DFT, for one domain at 0 K, from structures that the learned potential PET-MAD proposed. Each functional has its own relaxations. Against measurements, the constants d of stress-free cells in r²SCAN+rVV10 had errors of −22 to +28% (9 values) in AlN and its alloys."], "members": [{"member": "Mg", "r²SCAN+rVV10": 6.22, "r²SCAN": 5.9, "PBEsol": 6.89, "LDA": 7.13}, {"member": "Ca", "r²SCAN+rVV10": 4.93, "r²SCAN": 4.58, "PBEsol": 5.5, "LDA": 5.73}, {"member": "Zn", "r²SCAN+rVV10": 5.18, "r²SCAN": 4.92, "PBEsol": 5.86, "LDA": 5.93}], "agreement": {"margin": 0.05, "all methods": {"on_each_member's_sign": {"agree": 3, "disagree": 0}, "on_each_pair's_order": {"agree": 3, "disagree": 0}}, "r²SCAN against r²SCAN+rVV10": {"on_each_member's_sign": {"agree": 3, "disagree": 0}, "on_each_pair's_order": {"agree": 3, "disagree": 0}, "mean_difference": -0.31, "mean_absolute_difference_as_percent_of_the_mean_size": 5.7, "mean_absolute_difference_in_changes_between_members_as_percent_of_their_mean_size": 7.0}, "PBEsol against r²SCAN+rVV10": {"on_each_member's_sign": {"agree": 3, "disagree": 0}, "on_each_pair's_order": {"agree": 3, "disagree": 0}, "mean_difference": 0.64, "mean_absolute_difference_as_percent_of_the_mean_size": 11.8, "mean_absolute_difference_in_changes_between_members_as_percent_of_their_mean_size": 8.5}, "LDA against r²SCAN+rVV10": {"on_each_member's_sign": {"agree": 3, "disagree": 0}, "on_each_pair's_order": {"agree": 3, "disagree": 0}, "mean_difference": 0.82, "mean_absolute_difference_as_percent_of_the_mean_size": 15.1, "mean_absolute_difference_in_changes_between_members_as_percent_of_their_mean_size": 12.4}}}, {"quantity": "the wurtzite phase's thickness coupling kt², in %", "methods_and_checks": ["DFT, for one domain at 0 K, from structures that the learned potential PET-MAD proposed. Each functional has its own relaxations. Against measurements, the coupling of stress-free cells in r²SCAN+rVV10 had errors of −4 to +94% (7 values) in AlN and its alloys."], "members": [{"member": "Mg", "r²SCAN+rVV10": 10.2, "r²SCAN": 9.3, "PBEsol": 10.7, "LDA": 11.9}, {"member": "Ca", "r²SCAN+rVV10": 5.9, "r²SCAN": 5.0, "PBEsol": 6.4, "LDA": 7.3}, {"member": "Zn", "r²SCAN+rVV10": 7.4, "r²SCAN": 6.7, "PBEsol": 8.1, "LDA": 8.8}], "agreement": {"margin": 0.15, "all methods": {"on_each_member's_sign": {"agree": 3, "disagree": 0}, "on_each_pair's_order": {"agree": 3, "disagree": 0}}, "r²SCAN against r²SCAN+rVV10": {"on_each_member's_sign": {"agree": 3, "disagree": 0}, "on_each_pair's_order": {"agree": 3, "disagree": 0}, "mean_difference": -0.833, "mean_absolute_difference_as_percent_of_the_mean_size": 10.6, "mean_absolute_difference_in_changes_between_members_as_percent_of_their_mean_size": 4.7}, "PBEsol against r²SCAN+rVV10": {"on_each_member's_sign": {"agree": 3, "disagree": 0}, "on_each_pair's_order": {"agree": 3, "disagree": 0}, "mean_difference": 0.567, "mean_absolute_difference_as_percent_of_the_mean_size": 7.2, "mean_absolute_difference_in_changes_between_members_as_percent_of_their_mean_size": 4.7}, "LDA against r²SCAN+rVV10": {"on_each_member's_sign": {"agree": 3, "disagree": 0}, "on_each_pair's_order": {"agree": 3, "disagree": 0}, "mean_difference": 1.5, "mean_absolute_difference_as_percent_of_the_mean_size": 19.1, "mean_absolute_difference_in_changes_between_members_as_percent_of_their_mean_size": 7.0}}}, {"quantity": "the wurtzite phase's C33, in GPa", "methods_and_checks": ["DFT, for one domain at 0 K, from structures that the learned potential PET-MAD proposed. Each functional has its own relaxations. Against measurements, the stiffness of stress-free cells in r²SCAN+rVV10 had errors of −16 to +14% (19 values) in AlN and its alloys."], "members": [{"member": "Mg", "r²SCAN+rVV10": 285.0, "r²SCAN": 286.0, "PBEsol": 262.0, "LDA": 272.0}, {"member": "Ca", "r²SCAN+rVV10": 265.0, "r²SCAN": 265.0, "PBEsol": 248.0, "LDA": 257.0}, {"member": "Zn", "r²SCAN+rVV10": 313.0, "r²SCAN": 312.0, "PBEsol": 290.0, "LDA": 305.0}], "agreement": {"margin": 1.5, "all methods": {"on_each_member's_sign": {"agree": 3, "disagree": 0}, "on_each_pair's_order": {"agree": 3, "disagree": 0}}, "r²SCAN against r²SCAN+rVV10": {"on_each_member's_sign": {"agree": 3, "disagree": 0}, "on_each_pair's_order": {"agree": 3, "disagree": 0}, "mean_difference": 0.0, "mean_absolute_difference_as_percent_of_the_mean_size": 0.2, "mean_absolute_difference_in_changes_between_members_as_percent_of_their_mean_size": 4.2}, "PBEsol against r²SCAN+rVV10": {"on_each_member's_sign": {"agree": 3, "disagree": 0}, "on_each_pair's_order": {"agree": 3, "disagree": 0}, "mean_difference": -21.0, "mean_absolute_difference_as_percent_of_the_mean_size": 7.3, "mean_absolute_difference_in_changes_between_members_as_percent_of_their_mean_size": 12.5}, "LDA against r²SCAN+rVV10": {"on_each_member's_sign": {"agree": 3, "disagree": 0}, "on_each_pair's_order": {"agree": 3, "disagree": 0}, "mean_difference": -9.67, "mean_absolute_difference_as_percent_of_the_mean_size": 3.4, "mean_absolute_difference_in_changes_between_members_as_percent_of_their_mean_size": 10.4}}}]}